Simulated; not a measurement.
{"formula": "MoSe4Cl", "space_group": "P-1", "property": "band gap", "method": {"name": "HSE06, without phonons or spin–orbit coupling, but for the values that name the coupling", "program": "dft", "known_error": "We have no test on such crystals, and in our tests on other compounds of early transition metals HSE06 was usually wider than the measured gap, mostly an edge of absorption, by 0.4 to 1.0 eV."}, "notes": ["HSE06's band edges were sought on its k-mesh, at points where the ground state's bands lie at or near their edges, and where its own levels pointed to a narrower gap. So a place that symmetry doesn't fix is usually taken from those bands, and is only rough.", "Coordinates of k are in the reciprocal axes of the conventional cell."], "values": {"band_gap_eV": 1.8, "gap_type": "indirect", "valence_top_at": "zone-boundary point k = (0, 0.5, 0)", "conduction_bottom_at": "near k = (0.39, 0.13, 0.69)", "least_direct_gap_eV": 2.13, "least_direct_gap_at": "near k = (0.23, 0.07, 0.61)", "band_gap_with_spin_orbit_eV": 1.79}, "structure": {"cell": {"a": 6.385, "b": 7.453, "c": 8.005, "alpha": 56.06, "beta": 66.56, "gamma": 76.22}, "sites": [["Mo", "2i", 0.2205, 0.0012, 0], ["Se", "2i", 0.0198, 0.6595, 0.1537], ["Se", "2i", 0.1303, 0.131, 0.6671], ["Se", "2i", 0.3933, 0.2042, 0.104], ["Se", "2i", 0.4567, 0.7113, 0.2457], ["Cl", "2i", 0.2566, 0.8087, 0.6084]], "relaxed_in": "r²SCAN+rVV10", "starting_structure": "a calculated one from the Open Quantum Materials Database"}, "ground_state": {"method": "r²SCAN+rVV10", "program": "dft", "energy_above_hull_meV_per_atom": 18, "band_gap_eV": 1.32, "magnetic_order": "none"}, "notes_on_the_results": {"notes": ["The gap with spin–orbit coupling is HSE06's, less the 0.01 eV that the coupling takes from the gap in r²SCAN on this structure."]}, "run_times": {"this_property": ["HSE06 single point with band energies (12 atoms, 60 k-points, bands at 10 k-points): 24 s on 32 vCPUs (Intel Xeon).", "r²SCAN single point (12 atoms, 36 k-points): 12 s on 4 vCPUs (Intel Xeon).", "r²SCAN single point (12 atoms, 150 k-points): 7 s on 16 vCPUs (AMD EPYC).", "r²SCAN single point with band energies, 2 runs (12 atoms, 36 k-points): 10 s (bands at 141 k-points) and 10 s (bands at 53 k-points) on 16 vCPUs.", "r²SCAN single point with band energies (12 atoms, 36 k-points, bands at 30 k-points): 21 s on 4 vCPUs (Intel Xeon).", "r²SCAN+SOC single point with band energies (12 atoms, 36 k-points, with a search for the band edges over many further k-points): 35 s on 16 vCPUs (Intel Xeon).", "Together these used 32 vCPU-minutes.", "Of these, the runs added for a study of the band edges with spin–orbit coupling (methods run: r²SCAN, r²SCAN+SOC) used 19 vCPU-minutes.", "A calculation may also rest on runs that weren't added for it."]}}